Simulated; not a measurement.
{"conductor": "VSi2 (C40)", "space_group": "P6_222 (180)", "shape": "a free-standing (0001) film", "atoms_in_the_bare_cut's_repeat": "V7Si14", "nominal_thickness_nm_at_r²SCAN's_lattice": 1.48, "series": ["The (0001) films of VSi2 (C40)"], "about": "The ballistic conductance counts the channels that are open along the current, with the atoms at rest. It's the most that this perfect periodic structure could pass, with ideal contacts, and isn't a resistivity: a real line conducts far less once it's longer than a mean free path, and roughness can scatter its surface's states most.", "method": "Plane-wave PAW DFT in VASP, in r²SCAN, PBEsol and RPBE, at 450 eV, with the datasets Si and V_pv, about 15 Å of vacuum and no dipole correction. The structure is r²SCAN's, and in PBEsol and RPBE it's scaled evenly to that method's own bulk volume, without being relaxed again. The self-consistent run, which gives the work function, has a Gaussian smearing of 0.06 eV, and k-points that span 60 Å or more. In its fixed potential we took the bands and their slopes at 111 k-points in r²SCAN. Our own script then continued each level linearly across its cell of that mesh, found the chemical potential at 300 K, and averaged the number of open channels over the electrons' energies. The bulk's values are calculated likewise, along the same direction. The nominal thickness is that of a layer that holds the conductor's atoms at the bulk's mean volume for an atom. The excess energy is at 0 K, over as much of the bulk crystal as its atoms make. 1 fΩ m² is 10⁻¹⁵ Ω m², and one quantum is 77.5 µS.", "structure_found_by": "It's a flat cut through the crystal. It keeps r²SCAN's bulk lattice along its plane, in the shortest repeat. PBEsol relaxed all its atoms, both as cut and from a shaken start with no symmetry. The shaken one ended no lower, to within 7 meV, so r²SCAN then relaxed the other. Longer repeats and other packings weren't searched, so it needn't be the lowest form, and a real film might reconstruct or break up. r²SCAN's relaxation has 0.1 eV of smearing, and k-points that span 40 Å or more. With those it also tried a start with parallel moments and one with mixed signs. The cell is 0.397 eV lower with moments, so it was relaxed again with them, and the other methods start from those. Each method's final run also started from larger moments, whose state is taken, with no further relaxation, if it's over 3 meV lower. Another magnetic order may be lower still.", "tests": "Our sums gave free electrons' exact conductance within 1% in one, two and three dimensions, but they can miscount at a node or a small gap, usually upwards, unless the mesh there is very fine. Several metals' bulk conductances are within about 1% of those that a second code, our DFT code, gave by another method, and CoSi's and CuAl2's within 3%. A finer mesh moved most tested bulks' by at most about 1%. In seven films, of Cu, Ru, Mo, NiAl, MoP, CoSi and NbAs, a cutoff of 600 eV, 5 Å more vacuum, denser k-points or a finer mesh for the bands moved r²SCAN's conductance by at most 1.1%, its excess energy by 0.4% and its work function by 0.03 eV (0.7%). ", "lab_check": "The conductance hasn't been checked against measurements. The work functions missed our check, on 24 clean faces of ten elements, in films of 1.5 nm or more, against Derry, Kern and Worth's recommended values (as arXiv:1902.07811 quotes them). On average r²SCAN's were 0.28 eV (5.9%) off, PBEsol's 0.20 eV (4.2%) and RPBE's 0.41 eV (8.7%), mostly too low, where our mark was 5%. Their changes between faces were 38 to 43% off, against a mark of 35%, though about 89% had the right sign.", "doubts": ["Some of these results are doubtful; see the notes after them."], "results": {"r²SCAN": {"ballistic_conductance_along": {"[11-20]": {"in_quanta_of_2e2_over_h_per_nm_of_width": 5.14, "per_area_of_the_cross_section_per_fOhm_m2": 0.27, "the_bulk's_per_fOhm_m2": 0.408, "over_the_bulk's": 0.661, "quanta_with_the_chemical_potential_shifted_by_eV": {"-0.2": 4.78, "-0.1": 5.44, "+0.1": 5.22, "+0.2": 5.97}, "percent_in_the_up_spin": 46, "conductivity_over_the_bulk's_if_all_states_had_one_lifetime": 0.756}, "[10-10]": {"in_quanta_of_2e2_over_h_per_nm_of_width": 5.0, "per_area_of_the_cross_section_per_fOhm_m2": 0.263, "the_bulk's_per_fOhm_m2": 0.402, "over_the_bulk's": 0.653, "quanta_with_the_chemical_potential_shifted_by_eV": {"-0.2": 4.79, "-0.1": 5.4, "+0.1": 5.27, "+0.2": 5.96}, "percent_in_the_up_spin": 44, "conductivity_over_the_bulk's_if_all_states_had_one_lifetime": 0.798}}, "density_of_states_at_the_chemical_potential_per_eV_and_atom_of_the_conductor": 0.425, "the_bulk's_density_of_states": 0.635, "work_function_eV": 4.07, "excess_energy_eV_per_atom": 0.221, "excess_energy_per_nominal_surface_J_m2": 2.09, "moments_in_the_atoms'_spheres_muB": {"least": -0.02, "most": 1.39, "sum": 3.58}}, "PBEsol": {"lengths_scaled_by": 0.9987, "ballistic_conductance_along": {"[11-20]": {"in_quanta_of_2e2_over_h_per_nm_of_width": 7.1, "per_area_of_the_cross_section_per_fOhm_m2": 0.373, "the_bulk's_per_fOhm_m2": 0.43, "over_the_bulk's": 0.867, "quanta_with_the_chemical_potential_shifted_by_eV": {"-0.2": 7.32, "-0.1": 7.0, "+0.1": 6.93, "+0.2": 6.59}, "percent_in_the_up_spin": 48, "conductivity_over_the_bulk's_if_all_states_had_one_lifetime": 0.834}, "[10-10]": {"in_quanta_of_2e2_over_h_per_nm_of_width": 7.09, "per_area_of_the_cross_section_per_fOhm_m2": 0.373, "the_bulk's_per_fOhm_m2": 0.424, "over_the_bulk's": 0.879, "quanta_with_the_chemical_potential_shifted_by_eV": {"-0.2": 7.27, "-0.1": 7.01, "+0.1": 6.95, "+0.2": 6.56}, "percent_in_the_up_spin": 46, "conductivity_over_the_bulk's_if_all_states_had_one_lifetime": 0.882}}, "density_of_states_at_the_chemical_potential_per_eV_and_atom_of_the_conductor": 0.67, "the_bulk's_density_of_states": 0.719, "work_function_eV": 4.17, "excess_energy_eV_per_atom": 0.252, "excess_energy_per_nominal_surface_J_m2": 2.39, "moments_in_the_atoms'_spheres_muB": {"least": -0.01, "most": 1.02, "sum": 2.34}}, "RPBE": {"lengths_scaled_by": 1.0118, "ballistic_conductance_along": {"[11-20]": {"in_quanta_of_2e2_over_h_per_nm_of_width": 5.94, "per_area_of_the_cross_section_per_fOhm_m2": 0.308, "the_bulk's_per_fOhm_m2": 0.417, "over_the_bulk's": 0.74, "quanta_with_the_chemical_potential_shifted_by_eV": {"-0.2": 6.5, "-0.1": 6.14, "+0.1": 6.19, "+0.2": 6.16}, "percent_in_the_up_spin": 46, "conductivity_over_the_bulk's_if_all_states_had_one_lifetime": 0.737}, "[10-10]": {"in_quanta_of_2e2_over_h_per_nm_of_width": 5.97, "per_area_of_the_cross_section_per_fOhm_m2": 0.31, "the_bulk's_per_fOhm_m2": 0.41, "over_the_bulk's": 0.755, "quanta_with_the_chemical_potential_shifted_by_eV": {"-0.2": 6.43, "-0.1": 6.17, "+0.1": 6.14, "+0.2": 6.06}, "percent_in_the_up_spin": 44, "conductivity_over_the_bulk's_if_all_states_had_one_lifetime": 0.786}}, "density_of_states_at_the_chemical_potential_per_eV_and_atom_of_the_conductor": 0.584, "the_bulk's_density_of_states": 0.732, "work_function_eV": 3.98, "excess_energy_eV_per_atom": 0.209, "excess_energy_per_nominal_surface_J_m2": 1.93, "moments_in_the_atoms'_spheres_muB": {"least": -0.01, "most": 1.17, "sum": 2.78}}}, "agreement_on_the_conductance_per_area": {"[11-20]": {"range_across_methods_as_percent_of_their_mean": 33, "it_is": "below the bulk's in every method"}, "[10-10]": {"range_across_methods_as_percent_of_their_mean": 35, "it_is": "below the bulk's in every method"}}, "inside_the_film": {"about": "In r²SCAN.", "layers": 7, "spacings_of_the_top_layers_in_the_bulk_and_here_A": [[2.107, 2.125], [2.107, 2.113], [2.107, 2.112]]}, "structure_in_r²SCAN": {"repeat_A": [[4.5326, 0.0, 0.0], [2.2663, 3.9254, 0.0]], "currents'_directions": {"[11-20]": [1.0, 0.0, 0.0], "[10-10]": [0.866, -0.5, 0.0]}, "atoms_A": [["Si", 3.408, 3.237, 7.423], ["Si", 5.657, 4.614, 7.423], ["V", 1.133, 1.963, 7.506], ["Si", 3.374, 4.556, 9.569], ["Si", 5.692, 3.295, 9.569], ["V", 3.399, 1.963, 9.586], ["Si", 6.804, 5.203, 11.689], ["Si", 2.262, 2.648, 11.689], ["V", 4.533, 3.925, 11.687], ["Si", 3.374, 3.286, 13.8], ["Si", 5.691, 4.565, 13.8], ["V", 1.133, 1.963, 13.8], ["Si", 3.37, 4.568, 15.911], ["Si", 5.695, 3.283, 15.911], ["V", 3.399, 1.963, 15.913], ["Si", 6.791, 5.199, 18.031], ["Si", 2.274, 2.651, 18.031], ["V", 4.533, 3.925, 18.014], ["Si", 3.433, 3.281, 20.177], ["Si", 5.632, 4.57, 20.177], ["V", 1.133, 1.963, 20.094]], "their_moments_muB": [-0.02, -0.02, 1.39, -0.02, -0.02, 0.17, -0.01, -0.01, 0.22, -0.01, -0.01, 0.2, -0.01, -0.01, 0.22, -0.02, -0.02, 0.17, -0.02, -0.02, 1.39]}, "notes_on_the_results": {"doubts": ["It has moments in r²SCAN, unlike the bulk in these runs. r²SCAN tends to overestimate a metal's moments, so they may be too large or spurious."]}, "run_times": ["r²SCAN relaxation of a bulk crystal, in VASP, 2 runs (9 atoms): 75 to 182 s each on 16 vCPUs (AMD EPYC, Intel Xeon).", "r²SCAN bands of a bulk crystal, in VASP (9 atoms): 498 s on 32 vCPUs (AMD EPYC).", "PBEsol relaxation of a bulk crystal, in VASP, 2 runs (9 atoms): 41 to 96 s each on 16 vCPUs (AMD EPYC).", "PBEsol bands of a bulk crystal, in VASP (9 atoms): 171 s on 32 vCPUs (AMD EPYC).", "RPBE relaxation of a bulk crystal, in VASP, 2 runs (9 atoms): 20 to 122 s each on 16 vCPUs (AMD EPYC, Intel Xeon).", "RPBE bands of a bulk crystal, in VASP (9 atoms): 220 s on 32 vCPUs (AMD EPYC).", "PBEsol relaxation of a film, in VASP, 2 runs (21 atoms): 491 to 935 s each on 16 vCPUs (AMD EPYC).", "r²SCAN relaxation of a film, in VASP, 2 runs (21 atoms): 1,145 to 1,997 s each on 16 vCPUs (AMD EPYC).", "r²SCAN single point of a film, in VASP, 3 runs (21 atoms): 1,472 to 4,050 s each on 16 vCPUs (AMD EPYC).", "r²SCAN relaxation of a film, in VASP, which ended unfinished (21 atoms): 3,676 s on 16 vCPUs (AMD EPYC).", "r²SCAN bands of a film, in VASP (21 atoms): 6,867 s on 16 vCPUs (AMD EPYC).", "r²SCAN single point of a bulk crystal, in VASP (9 atoms): 181 s on 16 vCPUs (AMD EPYC).", "PBEsol bands of a film, in VASP (21 atoms): 2,480 s on 16 vCPUs (AMD EPYC).", "PBEsol single point of a film, in VASP (21 atoms): 855 s on 16 vCPUs (Intel Xeon).", "PBEsol single point of a bulk crystal, in VASP (9 atoms): 67 s on 16 vCPUs (AMD EPYC).", "RPBE bands of a film, in VASP (21 atoms): 2,409 s on 16 vCPUs (AMD EPYC).", "RPBE single point of a film, in VASP (21 atoms): 1,203 s on 16 vCPUs (AMD EPYC).", "RPBE single point of a bulk crystal, in VASP (9 atoms): 120 s on 16 vCPUs (Intel Xeon)."]}